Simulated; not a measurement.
{"formula": "CaSiO3", "space_group": "P2_1/c", "property": "point defect", "of": {"defect": "interstitial Ca"}, "method": {"name": "r²SCAN supercell at one k-point, searched from several starting structures in PBEsol, relaxed in VASP, given its energies by single points in our DFT code, corrected for its size, and set against HSE06's band edges", "program": "VASP 6.6.1 for the supercells' structures, with our DFT code for their energies, our DFT code for the band edges and the permittivity, and pydefect 0.10.1 for the correction", "known_error": "This sort of defect wasn't checked systematically, but donors' levels deeper than 0.1 eV were 0.4 eV from measured ones on average, and anion vacancies' 0.6 eV; formation energies were 0.5 eV off for Schottky and Frenkel pairs, nearly all in halides, and a like calculation of neutral oxygen vacancies was 0.8 eV off. All those tests but the oxygen vacancies' had VASP's energies for the supercells, and not our DFT code's. The cells weren't relaxed again in our DFT code, which would usually change the energies only slightly. A capture's relaxation and emission peak are more sensitive to that."}, "notes": ["Charges from +2 to 0 were calculated, in a supercell of 120 atoms whose images lie 10.2 Å apart. There, at one mean-value k-point, away from Γ, VASP relaxed eight defect structures with PBEsol, and then, with r²SCAN, the best at each charge that the defect held. A relaxation stops, often at its first step in the second functional, once it is predicted to gain under 4 meV more in the first or 8 meV in the second, and that gain is counted. One that runs out of steps may have up to 50 meV left. The size correction (after Kumagai and Oba) uses a static permittivity of 6.8 to 7.3 by axis.", "The remaining notes are on the crystal's structure and ground state.", "The gap in r²SCAN is typically 20 to 30% too narrow, by our tests."], "caution": "Some of these results are doubtful; see the notes after them.", "values": {"host_band_gap_eV": 6.71, "stable_charges": [2, 1, 0], "further_charges_may_be_stable": true, "transition_levels": [{"charges": "+2/+1", "above_valence_band_eV": 5.82, "below_conduction_band_eV": 0.89}, {"charges": "+1/0", "above_valence_band_eV": 6.05, "below_conduction_band_eV": 0.66}], "formation_energy_with_fermi_level_at_valence_band_top_eV": {"+2": -6.2, "+1": -0.37, "0": 5.68}, "formation_energy_with_fermi_level_in_mid_gap_eV": 0.51, "growth_for_these_energies": {"favours_the_defect": "most", "chemical_potentials_from_elements_at_0_K_eV": {"Ca": -2.19}, "in_equilibrium_with": ["elemental Si", "solid Ca₈Si₅O₁₈ from the Materials Project"]}, "opposite_growth": {"chemical_potentials_from_elements_at_0_K_eV": {"Ca": -6.22}, "in_equilibrium_with": ["O₂ gas at 1000 K and 1 bar", "solid SiO₂ from the Materials Project"], "adds_to_formation_energy_eV": 4.03}, "unpaired_electrons": {"+2": 0, "+1": 1, "0": 0}, "capture_of_a_carrier": {"charge_before": 1, "captures": "hole", "zero_phonon_line_eV": 5.82, "relaxation_energy_eV": 1.3, "mean_phonon_energy_meV": 62, "huang_rhys_factor": 21.1, "classical_barrier_to_nonradiative_capture_eV": 3.93, "emission_peak_if_radiative_eV": 4.52, "emission_width_at_300_K_eV": 0.73}}, "structure": {"cell": {"a": 7.075, "b": 7.32, "c": 15.417, "beta": 95.51}, "sites": [["Ca", "4e", 0.0289, 0.1246, 0.2527], ["Ca", "4e", 0.2601, 0.6266, 0.5998], ["Ca", "4e", 0.2632, 0.1218, 0.602], ["Si", "4e", 0.2306, 0.1584, 0.9075], ["Si", "4e", 0.2306, 0.5924, 0.9076], ["Si", "4e", 0.4434, 0.6238, 0.3015], ["O", "4e", 0.0346, 0.6392, 0.8494], ["O", "4e", 0.0358, 0.1124, 0.8479], ["O", "4e", 0.2337, 0.1223, 0.0092], ["O", "4e", 0.2369, 0.6278, 0.0099], ["O", "4e", 0.2725, 0.1242, 0.39], ["O", "4e", 0.2997, 0.6238, 0.2144], ["O", "4e", 0.3299, 0.1253, 0.201], ["O", "4e", 0.4063, 0.6967, 0.8644], ["O", "4e", 0.4076, 0.0556, 0.8642]], "relaxed_in": "r²SCAN", "starting_structure": "a measured one from the Crystallography Open Database"}, "ground_state": {"method": "r²SCAN", "program": "our DFT code", "energy_above_hull_meV_per_atom": 0, "magnetic_order": "none"}, "notes_on_the_results": {"notes": ["Aligned by the mean electrostatic potential, HSE06's valence-band top lies 0.81 eV below r²SCAN's, and its conduction-band bottom 0.30 eV above r²SCAN's, whose gap is 5.60 eV with the supercell's settings. Unless it is said below, a deep level stays put while those edges move, so its depth changes by that edge's shift.", "The formation energies and levels are from single points in our DFT code with r²SCAN, at the same k-point, on the structures that VASP relaxed: the perfect cell's and the defect's at charges of +2, +1 and 0. The elements' energies are our DFT code's too, as the chemical potentials are. The structures, the spins, the orbitals that decide which states count and the relaxation that follows a capture are VASP's. So are r²SCAN's own gap and band edges above, and the energy by which the perfect crystal traps a carrier, which therefore compares only roughly with the energies here.", "At a charge of +2, it has 6 O at 2.19 to 2.51 Å. At a charge of +1, with one unpaired electron and 40% of the atoms' spin on two Ca, it has 6 O at 2.22 to 2.57 Å. At a charge of 0, it has 6 O at 2.21 to 2.51 Å, and one O atom has moved 0.9 Å away from it.", "From its element at 0 K, whatever else that would form, it costs 2.19 eV less.", "At a charge of +1 the defect can capture a hole from the valence-band top, which frees 5.82 eV. The atoms then move, by 3.6 amu^½ Å in mass-weighted distance, and give 1.30 eV to phonons, so the emission peaks at 4.52 eV. Of that relaxation, 0.35 eV is the correction for the cell's size, mostly for the ions' polarisation beyond it. The motion and its forces are only those within the cell. By the forces that set off that motion, the phonons' mean energy is 62 meV, and so the Huang–Rhys factor is 21. That makes the band 0.67 eV wide at half its height in the cold, and 0.73 eV at 300 K. The two states' parabolas cross 3.9 eV up, which is the classical barrier to capture without light. Any error in HSE06's gap passes into these energies. Stiff modes rule the phonons' mean energy, so the Huang–Rhys factor is a lower bound. The hole is taken from its band's edge, though by this method it first traps itself in this crystal, by 1.19 eV, which would lower the zero-phonon line by as much. In our tests in GaN, this method's emission peaks were 0.15 to 0.9 eV too low.", "No run was made at a negative charge, since the search stops where PBEsol shows no level of the defect's own for more electrons, so such a state isn't ruled out.", "O₂ is taken as no richer than at 1000 K and 1 bar, and all else is at 0 K. With the Fermi level less than 3.10 eV above the valence-band top its energy is below zero, so it would form until it had pushed the Fermi level back.", "The charge +1 is stable by only 0.11 eV, which is within this method's error, so it may not be stable at all. Only its likeliest places were calculated, so a lower one may have been missed. Only the nearest neighbours are listed, so longer bonds may be left out. HSE06 often makes so wide a gap too narrow, by a few tenths of an eV or, in the widest, by over 2 eV, so levels may lie further from one edge or both than is given, and one just inside the true gap may be missed. The edges' error also passes into the formation energies of charged states, and of those with a shallow or localised carrier."]}, "run_times": {"this_property": ["Our DFT code, r²SCAN single point (60 atoms, 18 k-points): 12 s on 16 vCPUs (AMD EPYC).", "Our DFT code, r²SCAN single point, 4 runs (1 k-point): from 64 s (121 atoms, charged cell) to 1.8 min (121 atoms, spin-polarised, charged cell) on 4 vCPUs (Intel Xeon), summing to 5.2 min.", "Our DFT code, HSE06 single point with band energies (60 atoms, 8 k-points, bands at 1 k-point): 2.9 min on 32 vCPUs (AMD EPYC).", "Our DFT code, r²SCAN single point with band energies (60 atoms, 24 k-points, bands at 4 k-points): 21 s on 16 vCPUs (AMD EPYC).", "Our DFT code, r²SCAN DFPT Γ-point phonons, permittivity and Born charges with their ground state (60 atoms, 18 k-points, further k-points of its own for the field's response): 5.3 min on 16 vCPUs (AMD EPYC).", "pydefect, finite-size charge corrections, 9 runs: 2 to 3 s each on 4 vCPUs (AMD EPYC), summing to 25 s.", "Its runs, timed or not, include those on the perfect crystal, and any on an element, but not those behind its hull of competing phases."]}}